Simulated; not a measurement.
{"formula": "FeCoB", "space_group": "Fmmm", "property": "surface energy and work function", "of": {"face": "(0 1 0)", "terminations": ["half a plane of Fe, with 2 B at 0.61 Å beneath it as cut", "half a plane of Fe, with 2 Co at 1.17 Å beneath it as cut"]}, "method": {"name": "r²SCAN on a slab", "program": "dft", "known_error": "In our r²SCAN tests on four faces of Fe and Ni, work functions were 0.25 to 1.0 eV too low, and Fe's mean surface energy matched measurement; other magnets' are untested."}, "notes": ["The slab was started in the crystal's magnetic order, and no other was tried at the face.", "The surface stress is rough: in our test on one face of a metal, it went from 0.8 to 1.9 N/m with the mesh and the thickness.", "The moments are sizes, for each element's outermost atoms, however deep those lie. Each is within a sphere whose radius is about 0.4 of its atom's shortest bond, so a change in that bond at the face changes the value by that alone.", "The cut leaves half of one plane on each side, and a face that ends in a whole plane can have very different values.", "The slab's two sides differ, so its energy and stress are their means, and any pair of numbers is in the order of the terminations.", "The slab is bare and stoichiometric. A learned potential (PET-OMat) chose its cut and starting positions, from which r²SCAN relaxed it, with its middle held. A reconstruction may have been missed, and no other thickness was tried.", "The remaining notes are on the crystal's structure and ground state.", "r²SCAN puts the magnetic metals Cr, Fe and Co too low in energy beside many of their compounds, so one that has been made can seem unstable, most of all where that element is among its competing phases.", "r²SCAN can give a metal moments that are too large, or that the real one lacks, and can choose the wrong order."], "structure": {"cell": {"a": 4.163, "b": 7.084, "c": 7.185}, "sites": [["Fe", "8h", 0, 0.1645, 0], ["Co", "8i", 0, 0, 0.3334], ["B", "8f", 0.25, 0.25, 0.25]], "relaxed_in": "r²SCAN", "starting_structure": "a calculated one from the Materials Project", "slab": {"atoms": 36, "thickness_A": 10.6, "surface_cell": {"a": 4.15, "b": 7.2, "gamma": 90.2}}}, "values": {"mean_surface_energy_J_per_m2": 2.82, "work_function_eV": [4.76, 4.23], "mean_tensile_surface_stress_averaged_over_directions_N_per_m": 3.1, "outer_atoms_move_out_from_slab_middle_A": [{"Fe": -0.27}, {"Fe": -0.06}], "moment_within_spheres_of_topmost_atoms_μB": [{"Fe": 2.61, "Co": {"least": 1.28, "greatest": 1.74}}, {"Fe": 3.16, "Co": 1.77}], "their_moment_within_spheres_in_the_crystal_μB": [{"Fe": 2.4, "Co": 1.5}, {"Fe": 2.4, "Co": 1.5}]}, "ground_state": {"method": "r²SCAN", "program": "dft", "energy_above_hull_meV_per_atom": 45, "magnetic_order": "ferromagnetic"}, "notes_on_the_results": {"notes": ["The cut breaks 40.1 Fe–Co (2.66 to 2.67 Å), 26.7 Co–B (2.14 Å), 13.4 Fe–B (2.16 Å) and 10.0 Fe–Fe (2.33 to 2.41 Å) bonds per nm², for the two new faces together.", "Another cut of this face gives 2.84 J/m², as the mean of its two sides."]}, "run_times": {"this_property": ["The learned potential PET-OMat, first guess at the structure, which DFT may not use (6 atoms): 8 s on 4 vCPUs (Intel Xeon).", "The learned potential PET-OMat, screening and relaxations of candidate slabs, 4 runs (at most 96 atoms): from 33 s (1 face) to 2.1 min (14 faces) on 16 vCPUs, summing to 4.0 min.", "r²SCAN relaxation in a fixed cell (24 atoms, 81 k-points, spin-polarised, cell with vacuum, 4 steps): 5 s on one H100 GPU.", "r²SCAN single point, 3 runs (spin-polarised): from 23 s (6 atoms, 4,116 k-points) to 1.8 min (24 atoms, 196 k-points, cell with vacuum) on 16 vCPUs (AMD EPYC), summing to 3.3 min.", "r²SCAN relaxation in a fixed cell, 4 runs (spin-polarised, cell with vacuum): from 21 s (18 atoms, 81 k-points, 5 steps) to 2.8 min (36 atoms, 45 k-points, 5 steps) on 16 vCPUs, summing to 5.4 min.", "r²SCAN single point, 6 runs (spin-polarised): from 12 s (6 atoms, 3,724 k-points) to 5.2 min (36 atoms, 112 k-points, cell with vacuum) on 16 vCPUs, summing to 8.2 min.", "Together these used 5.6 vCPU-hours and 5 s of an H100.", "These runs were for 5 cuts of its faces together."]}}